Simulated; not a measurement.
{"formula": "ZnN2H4Te", "space_group": "P2_1", "property": "one free layer's structure and bands, and the energy to peel it off the crystal", "method": {"name": "r²SCAN+rVV10, with HSE06 for the gap that is marked so", "program": "dft", "known_error": "In our tests its exfoliation energies lay within the wide scatter of measurements for three crystals and 35% under the one measurement for a fourth, the gaps of 11 monolayers were on average a fifth narrower than tunnelling spectra give on a substrate (which itself narrows them), and the ionisation energies of three dichalcogenides were within 0.15 eV of the usual values on a substrate, so that with the narrow gaps their affinities came out 0.4 to 0.6 eV too large, while wide-gap BN's ionisation energy was 1.5 eV too small. Those tests were all without HSE06."}, "notes": ["The layers touch through hydrogen atoms and may be held by hydrogen bonds, which hold none of the crystals in our tests.", "The layer's other figures leave out spin–orbit coupling.", "The shortest contact between the crystal's layers is H–H.", "The layer was relaxed with about 14 Å of vacuum between its images, keeping its symmetry, and wasn't tested for distortions or unstable vibrations. Its cell is converged to about 0.3% by its stress, with any steps made between relaxations in fixed cells.", "The space group and the ground state are the bulk crystal's, as are the sizes of the errors in the later notes, though their warnings about the method hold for the layer too.", "The remaining notes are on the crystal's structure and ground state.", "The gap in r²SCAN+rVV10 is typically 20 to 30% too narrow, by our tests."], "caution": "Some of these results are doubtful; see the notes after them.", "values": {"exfoliation_energy_meV_per_Å2": 25.3, "exfoliation_energy_meV_per_atom": 45, "layer_band_gap_eV": 2.43, "layer_gap_is_direct": true, "layer_valence_top_at": "Γ", "layer_conduction_bottom_at": "Γ", "layer_band_gap_hse06_eV": 2.61, "layer_band_gap_with_spin_orbit_eV": 2.36, "layer_ionisation_energy_eV": 3.04, "layer_electron_affinity_eV": 0.61, "layer_magnetic_order": "none", "layer_thickness_between_outermost_nuclei_Å": 8.1, "layer_strain_when_freed_percent": {"least": -0.8, "greatest": 0.3}, "layer_spacing_in_the_crystal_Å": 7.13, "shortest_contact_between_layers_Å": 2.64}, "structure": {"free_layer": {"layer_group_in_its_standard_setting": "p2_111", "cell": {"a": 4.155, "b": 6.868, "gamma": 90.0}, "columns": ["element", "x", "y", "height_Å"], "atoms": [["Zn", 0.7499, 0.0279, -0.281], ["Zn", 0.2501, 0.5279, 0.281], ["N", 0.973, 0.9789, -3.089], ["N", 0.7332, 0.9005, -2.193], ["N", 0.2668, 0.4005, 2.193], ["N", 0.027, 0.4789, 3.089], ["H", 0.8988, 0.9587, -4.048], ["H", 0.9737, 0.1255, -2.92], ["H", 0.5034, 0.9173, -2.552], ["H", 0.7755, 0.7548, -2.087], ["H", 0.2245, 0.2548, 2.087], ["H", 0.4966, 0.4173, 2.552], ["H", 0.0263, 0.6255, 2.92], ["H", 0.1012, 0.4587, 4.048], ["Te", 0.7508, 0.3967, -0.998], ["Te", 0.2492, 0.8967, 0.998]], "relaxed_in": "r²SCAN+rVV10"}, "bulk_crystal": {"cell": {"a": 4.188, "b": 6.849, "c": 7.224, "beta": 99.5}, "sites": [["Zn", "2a", 0.2317, 0, 0.4484], ["N", "2a", 0.165, 0.8788, 0.1809], ["N", "2a", 0.3928, 0.9531, 0.0681], ["H", "2a", 0.0718, 0.3983, 0.8819], ["H", "2a", 0.203, 0.7319, 0.1967], ["H", "2a", 0.2943, 0.9363, 0.9297], ["H", "2a", 0.4053, 0.1002, 0.0921], ["Te", "2a", 0.2148, 0.3742, 0.3699]], "relaxed_in": "r²SCAN+rVV10", "starting_structure": "a measured one from the Crystallography Open Database"}}, "ground_state": {"method": "r²SCAN+rVV10", "program": "dft", "energy_above_hull_meV_per_atom": 134, "magnetic_order": "none"}, "notes_on_the_results": {"notes": ["Where the edges lie is less sure than the gap, since other valleys may come close.", "In HSE06, by the DFT code, at the same positions and without spin–orbit coupling, the layer's gap is 2.61 eV, direct or nearly so. The crystal's gap in HSE06 is 3.37 eV.", "In the DFT code's r²SCAN+rVV10, the layer's gap is 2.36 eV with spin–orbit coupling and 2.42 eV without.", "The lowest empty level lies so near the vacuum's that it may be a diffuse state, which spreads out from the layer's faces. Its depth, and so the gap and the affinity, can depend much on the functional."]}, "run_times": {"this_property": ["r²SCAN+rVV10 single point, 6 runs (16 atoms): from 11 s to 37 s (both of those: 96 k-points) on 4 vCPUs, summing to 2.1 min.", "r²SCAN+rVV10 relaxation in a fixed cell (16 atoms, 24 k-points, cell with vacuum, 9 steps): 21 s on 16 vCPUs (AMD EPYC).", "r²SCAN+rVV10 relaxation in a fixed cell, 3 runs (16 atoms, 24 k-points, cell with vacuum): from 33 s to 47 s (both of those: 5 steps) on 4 vCPUs (Intel Xeon), summing to 1.9 min.", "r²SCAN+rVV10 single point with band energies, 4 runs (16 atoms, cell with vacuum): from 10 s (24 k-points, bands at 10 k-points) to 17 s (24 k-points, bands at 48 k-points) on 16 vCPUs (AMD EPYC), summing to 53 s.", "HSE06 single point (16 atoms, 18 k-points, cell with vacuum): 22 s on 32 vCPUs (AMD EPYC).", "HSE06 single point with band energies (16 atoms, 54 k-points, bands at 4 k-points): 30 s on 16 vCPUs (AMD EPYC).", "r²SCAN+rVV10+SOC single point with band energies (16 atoms, 15 k-points, bands at 12 k-points, cell with vacuum): 24 s on 16 vCPUs (AMD EPYC).", "Together these used 62 vCPU-minutes."]}}